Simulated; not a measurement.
{"formula": "TlCu2MnS4", "space_group": "I-42m", "property": "magnetic ground state among collinear orders", "method": {"name": "r²SCAN", "program": "dft", "known_error": "On metals of V to Ni other than oxides and halides in our tests, it told rightly whether a magnet has a net moment or is an antiferromagnet in 82 of 96, made strong magnets' net moments 14% too large on average, and gave moments to 13 of 22 that have no magnetic order. Its competing phases and elements may have used any of our builds. Put on one zero, their energies agreed within 0.13 meV per atom in nine of ten, but about one magnetic run in fifty ended in another state."}, "notes": ["The moments are spins alone, and a site's is that within a sphere whose radius is about 0.4 of its atom's shortest bond.", "The values with spin–orbit coupling rest on a further run, with no atom moved and the spins started along c. All the others leave it out.", "The polarisation is averaged over about 0.1 eV.", "Without a U, r²SCAN can turn an insulating sulfide or selenide with moments into a metal, as r²SCAN did GaV₄S₈ in our tests, though most such metals had no gap in HSE06 either.", "r²SCAN can give a metal moments that are too large, or that the real one lacks, and can choose the wrong order."], "caution": "Some of these results are doubtful; see the notes after them.", "structure": {"cell": {"a": 5.487, "c": 10.889}, "sites": [["Tl", "2a", 0, 0, 0], ["Cu", "4d", 0, 0.5, 0.25], ["Mn", "2b", 0, 0, 0.5], ["S", "8i", 0.2325, 0.2325, 0.3611]], "relaxed_in": "r²SCAN", "starting_structure": "a calculated one from the Alexandria database"}, "values": {"magnetic_order": "ferromagnetic", "kind_of_order_is_decided_in_this_method": true, "net_moment_μB_per_formula_unit": 4.0, "magnetisation_T": 0.28, "site_moments_μB": {"Cu": -0.15, "Mn": 3.92, "S": -0.04}, "spin_polarisation_at_fermi_level_percent": 100, "whole_band_gap_of_the_insulating_spin_eV": 0.71, "with_spin_orbit": {"sizes_of_spin_moments_μB": {"Mn": 3.92}, "net_spin_moment_μB_per_formula_unit": 4.0}, "without_it_on_the_same_k_points": {"sizes_of_spin_moments_μB": {"Mn": 3.92}, "net_spin_moment_μB_per_formula_unit": 4.0}, "list_of_orders": [{"order": "parallel spins", "energy_meV_per_magnetic_atom": 0}, {"order": "spins opposed in 1/4 of the Mn–Mn pairs at 5.51 Å and 1/4 at 6.66 Å", "energy_meV_per_magnetic_atom": 34}, {"order": "spins opposed in all of the Mn–Mn pairs at 5.51 Å and half at 6.66 Å", "energy_meV_per_magnetic_atom": 83}, {"order": "spins opposed in half of the Mn–Mn pairs at 5.51 Å and half at 6.66 Å", "energy_meV_per_magnetic_atom": 84}]}, "ground_state": {"method": "r²SCAN", "program": "dft", "energy_above_hull_meV_per_atom": 30}, "notes_on_the_results": {"notes": ["By their coarse meshes of k-points, the list's energies can be several meV off.", "This is the lowest state found from seven collinear starts. The list's distances and energies, per Mn, are from rougher runs with fewer k-points, on the structure relaxed from parallel spins. With the two compared states relaxed and with the full k-points, the best other state of short period (spins opposed in all of the pairs at 5.51 Å and half at 6.66 Å) lies 75 meV per Mn higher. An order that turns over less often, as with two layers up and two down, or unevenly, as with one spin in four, lies closer to parallel spins, at +34 meV per Mn with the full k-points, but isn't counted as the best other state. The list leaves out further states, from +129 up.", "The Mn ions lie on a symmetry axis and, by a rough count from the net moment, may have their d level partly filled. Uniform strains that split it led to no clearly lower state, but no run started from a Jahn–Teller distortion that alternates from ion to ion. So r²SCAN could have missed a gap that needs such a distortion, or an order of the orbitals or charges.", "It is a half-metal, with its gap in the minority spin."]}}